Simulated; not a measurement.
{"formula": "In2O3", "space_group": "Ia-3", "property": "a dopant's or impurity's charge states, levels and formation energy", "of": {"defect": "Sb on In's site", "site": ["In", "8a", 0, 0, 0]}, "series": ["Guests on In's site in In2O3 (Ia-3)", "Sb on In's site in different crystals"], "results": {"r²SCAN": {"method": {"name": "r²SCAN supercell at one k-point, searched from several starting structures in PBEsol, corrected for its size, and set against HSE06's band edges, with the energies of the states that are stable or nearly so from a larger supercell of 160 atoms", "program": "VASP 6.6.1 for the supercells and the alignment of the band edges, and our DFT code for the host's permittivities, gap in HSE06 and competing phases, with our own scripts for the search, the relaxations and the size correction", "known_error": "As it's run here, against 16 measured levels of s and p elements on a site (12 in Si or Ge), this method was 0.09 eV off on average, or 7% of the gap (34% at worst), where guessing mid-gap is 31% off. That passed our mark. It gave no value for 2 more. The tests of the method as it's run here weren't blind: the calculation, and our rules for which values count, were refined after results on those cases had been seen, though nothing was fitted to them. Formation energies were checked only for 8 interstitial 3d metals in Si, and were 0.43 eV (16%) from measured ones on average, and mostly too low.", "formation_energies": "They are VASP's, all raised by 0.14 eV, which is our DFT code's difference from it on single points at a charge of +2, each with its own elements. That is because VASP's PAW files here are lighter."}, "values": {"host_band_gap_in_HSE06_eV": 2.6, "stable_charges": [2, 1, 0], "further_charges_may_be_stable": true, "transition_levels": [{"charges": "+2/+1", "rests_on": "a hydrogen-like model with r²SCAN's band mass", "above_valence_band_eV": 2.5, "below_conduction_band_eV": 0.1, "kind": "shallow donor"}, {"charges": "+1/0", "rests_on": "a hydrogen-like model with r²SCAN's band mass", "above_valence_band_eV": 2.58, "below_conduction_band_eV": 0.03, "kind": "shallow donor"}], "formation_energy_with_fermi_level_at_valence_band_top_eV": {"+2": -5.05, "+1": -2.55, "0": 0.03}, "formation_energy_with_fermi_level_in_mid_gap_eV": -2.45, "growth_for_these_energies": {"favours_the_defect": "most", "chemical_potentials_from_elements_at_0_K_eV": {"Sb": -0.22, "In": -1.34}, "in_equilibrium_with": ["solid Sb₂O₃ from the Materials Project"]}}, "bader_charges": {"method": "Bader's partition of r²SCAN's density in our DFT code, on VASP's structures and spins, in units of e. They are usually much smaller than formal charges.", "by_the_cell's_charge": {"+2": {"guest": 3.03, "atom_that_it_replaces": 1.96, "nearest_neighbours": [{"element": "O", "count": 6, "mean_charge": -1.29, "in_the_perfect_crystal": -1.3}]}}}, "second_code": {"method": "Our DFT code repeated the stable states in r²SCAN as single points on VASP's structures and spins, with its own PAW files and its own energies of the elements. It then searched each for a lower electronic state, with the spin free and the atoms held. The structures, the band edges, any change in a larger supercell and any hydrogen-like estimate are taken from the first calculation, so those aren't checked.", "formation_energy_from_the_elements_in_mid_gap": {"VASP_eV": -1.47, "dft_eV": -1.33, "difference_as_percent": 9.7}, "search_by_charge": {"+2": "It found no state more than 0.05 eV lower."}}}, "HSE06": {"method": {"name": "HSE06 supercell at one k-point, with the atoms relaxed from where r²SCAN left them after a search in PBEsol, and corrected for its size, with r²SCAN's changes of energy in a larger supercell of 160 atoms", "program": "Our DFT code, after the semilocal runs in VASP 6.6.1, with our own scripts for the search, the relaxations and the size correction", "known_error": "As it's run here, against 18 measured levels of s and p elements on a site (13 in Si or Ge), this method was 0.08 eV off on average, or 9% of the gap (36% at worst), and mostly too high, where guessing mid-gap is 32% off. That passed our mark. The tests of the method as it's run here weren't blind: the calculation, and our rules for which values count, were refined after results on those cases had been seen, though nothing was fitted to them."}, "values": {"host_band_gap_eV": 2.61, "stable_charges": [2, 1, 0], "further_charges_may_be_stable": true, "transition_levels": [{"charges": "+2/+1", "rests_on": "a hydrogen-like model with r²SCAN's band mass", "above_valence_band_eV": 2.51, "below_conduction_band_eV": 0.1, "kind": "shallow donor"}, {"charges": "+1/0", "rests_on": "a hydrogen-like model with r²SCAN's band mass", "above_valence_band_eV": 2.58, "below_conduction_band_eV": 0.03, "kind": "shallow donor"}]}}, "DD-RSH-CAM": {"method": {"name": "DD-RSH-CAM supercell at one k-point, with the atoms relaxed from where r²SCAN left them after a search in PBEsol, and corrected for its size, with r²SCAN's changes of energy in a larger supercell of 160 atoms", "program": "Our DFT code, after the semilocal runs in VASP 6.6.1, with our own scripts for the search, the relaxations and the size correction", "known_error": "As it's run here, against 16 measured levels of s and p elements on a site (13 in Si or Ge), this method was 0.10 eV off on average, or 10% of the gap (42% at worst), and mostly too high, where guessing mid-gap is 31% off. That passed our mark. It gave no value for 2 more. The tests of the method as it's run here weren't blind: the calculation, and our rules for which values count, were refined after results on those cases had been seen, though nothing was fitted to them."}, "values": {"host_band_gap_eV": 3.68, "stable_charges": [2, 1, 0], "further_charges_may_be_stable": true, "transition_levels": [{"charges": "+2/+1", "rests_on": "a hydrogen-like model with r²SCAN's band mass", "above_valence_band_eV": 3.58, "below_conduction_band_eV": 0.1, "kind": "shallow donor"}, {"charges": "+1/0", "rests_on": "a hydrogen-like model with r²SCAN's band mass", "above_valence_band_eV": 3.65, "below_conduction_band_eV": 0.03, "kind": "shallow donor"}]}}}, "agreement": "The functionals r²SCAN, HSE06 and DD-RSH-CAM agree that this defect can turn positive (a donor level), and that it is stable at a charge of +2, +1 and 0. A level counts here however deep it is, and needn't dope the crystal. Further charges may be stable in each. Of the levels that can be compared, (+2/+1) differs most: r²SCAN, HSE06 and DD-RSH-CAM make it shallow by the same hydrogen-like model, and differ by 1% of the gap. These results aren't independent: the hybrids start from r²SCAN's structures and spins, or from each other's, and try no other charge, and r²SCAN takes HSE06's band edges.", "formation_energy_from_the_elements_in_mid_gap": {"about": "The guest comes from its element at 0 K, and any atom that it replaces returns to its own, so no compound limits their chemical potentials. The Fermi level is in the middle of HSE06's gap, and each method has its own lowest charge there. The elements have r²SCAN's structures and magnetic orders in each method, but for weak moments and moves worth under 0.05 eV, and any change that r²SCAN found in a larger supercell is added in each. Unless it's noted otherwise, the r²SCAN and rev-vdW-DF2 values are VASP's, shifted by our DFT code's difference from it on single points in r²SCAN. The HSE06 value comes from the same code and supercells as its levels, with no dispersion forces. The rev-vdW-DF2 value comes from single points in VASP on r²SCAN's structures and spins, at each charge within 0.5 eV of the lowest in r²SCAN. HSE06's and rev-vdW-DF2's formation energies haven't been checked against measurements.", "r²SCAN": {"program": "VASP, shifted towards our DFT code", "charge": 2, "energy_eV": -1.33}, "HSE06": {"program": "our DFT code", "charge": 2, "energy_eV": -1.45, "by_charge_with_fermi_level_at_valence_band_top_eV": {"+2": -4.05}}, "rev-vdW-DF2": {"program": "VASP, shifted towards our DFT code", "charge": 2, "energy_eV": -1.38}, "agreement": {"on_the_sign": "they agree", "spread_eV": 0.12, "spread_as_percent_of_the_mean_size": 9}}, "explaining_quantities": {"about": "These are for the first supercell, and the charges that came out stable, except those whose energy is only an estimate. Each functional relaxes from the last one's structure, and stops once it's predicted to gain under 8 meV more (16 in r²SCAN, after its first step), so distances may be a few hundredths of an Å off its own minimum, or still the last one's. One k-point can split bonds that should be equal, by as much as 6% for a soft centre in a narrow gap, and so a splitting of that size doesn't show a real distortion. A guest's move off its site may be false too. Orbitals are Kohn–Sham ones at the supercell's one k-point, which misses the band edges, and count from that functional's own valence-band top with no correction for the cell's charge, so they aren't transition levels. The nearest atoms needn't all be bonded.", "host_band_edges_on_r²SCAN's_structure_with_the_mean_potentials_aligned": {"r²SCAN": {"valence_band_top_eV": 0.0, "conduction_band_bottom_eV": 1.66}, "HSE06": {"valence_band_top_eV": -0.75, "conduction_band_bottom_eV": 1.85}}, "host_static_permittivity_in_r²SCAN_principal_values": [10.5, 10.5, 10.5], "r²SCAN": {"moments_and_shares": "within VASP's atomic spheres", "nearest_atoms_of_the_replaced_atom_Å": {"O": [2.18, 2.18, 2.18, 2.18, 2.18, 2.18]}, "by_charge": {"+2": {"nearest_atoms_Å": {"O": [2.01, 2.01, 2.01, 2.01, 2.02, 2.01]}, "guest_off_its_site_Å": 0.01, "largest_move_of_a_host_atom_Å": 0.19, "the_cell's_moment_μB": 0, "highest_filled_orbital": {"eV": -0.12, "percent_on_the_guest": 0}, "lowest_empty_orbital": {"eV": 2.31, "percent_on_the_guest": 4}}}}, "HSE06": {"moments_and_shares": "Hirshfeld's and Voronoi's, in our DFT code", "nearest_atoms_of_the_replaced_atom_Å": {"O": [2.18, 2.18, 2.18, 2.18, 2.18, 2.18]}, "by_charge": {"+2": {"nearest_atoms_Å": {"O": [2.01, 2.01, 2.01, 2.01, 2.01, 2.01]}, "guest_off_its_site_Å": 0.01, "largest_move_of_a_host_atom_Å": 0.2, "the_cell's_moment_μB": 0, "highest_filled_orbital": {"eV": -0.12, "percent_on_the_guest": 0}, "lowest_empty_orbital": {"eV": 3.28, "percent_on_the_guest": 3}}}}, "DD-RSH-CAM": {"moments_and_shares": "Hirshfeld's and Voronoi's, in our DFT code", "nearest_atoms_of_the_replaced_atom_Å": {"O": [2.18, 2.18, 2.18, 2.18, 2.18, 2.18]}, "by_charge": {"+2": {"nearest_atoms_Å": {"O": [1.99, 1.99, 1.99, 2.0, 2.0, 2.0]}, "guest_off_its_site_Å": 0.01, "largest_move_of_a_host_atom_Å": 0.21, "the_cell's_moment_μB": 0, "highest_filled_orbital": {"eV": -0.12, "percent_on_the_guest": 0}, "lowest_empty_orbital": {"eV": 4.4, "percent_on_the_guest": 2}}}}}, "structure": {"host": {"relaxed_in": "r²SCAN", "relaxed_by": "our DFT code", "cell": {"a": 10.157}, "sites": [["In", "8a", 0, 0, 0], ["In", "24d", 0.2839, 0, 0.25], ["O", "48e", 0.0954, 0.1401, 0.6322]], "starting_structure": "a measured one from the Crystallography Open Database"}, "defect_in_r²SCAN": {"supercell_vectors_Å": [[0.0, 0.0, -10.157], [0.0, 10.157, 0.0], [10.157, 0.0, 0.0]], "the_16_nearest_atoms_from_the_guest_by_charge_Å": {"+2": [["O", 0.83, -1.32, -1.27], ["O", -1.27, 0.83, -1.32], ["O", -1.33, -1.26, 0.83], ["O", 1.27, -0.82, 1.33], ["O", -0.82, 1.33, 1.27], ["O", 1.33, 1.27, -0.82], ["In", 2.21, 0.01, -2.56], ["In", 2.56, -2.2, 0.0], ["In", 0.0, -2.56, 2.21], ["In", -2.21, 0.0, 2.57], ["In", -2.56, 2.21, 0.0], ["In", 0.0, 2.57, -2.21], ["In", -0.04, -2.55, -2.9], ["In", -2.55, -2.9, -0.04], ["In", -2.9, -0.03, -2.55], ["In", 2.91, 0.04, 2.56]]}}}, "notes": {"on all the methods": ["Charges from +2 to 0 were calculated, in a supercell of 80 atoms whose images lie 10.2 Å apart. There, at one mean-value k-point, away from Γ, VASP relaxed 26 defect structures with PBEsol, and then, with r²SCAN, the best at each charge that the defect held. A relaxation stops, often at its first step in the second functional, once it is predicted to gain under 4 meV more in the first or 8 meV in the second (16 after its first step), and that gain is counted. One that runs out of steps may have up to 50 meV left. The size correction (after Kumagai and Oba) uses a static permittivity of 10.5. Of the structures in PBEsol, 4 began from random distortions on the reported site, at a charge of +2. Where PBEsol left other forms near the best there, the lowest few were relaxed in r²SCAN too. That stage found no clearly lower state that is counted. Each of two sites of In had its own search through the charges. The numbers here are for the site In1, on which the defect costs least in r²SCAN, to within 0.05 eV, at a charge of +2.", "No run was made at a negative charge, since the search stops where PBEsol shows no level of the defect's own for more electrons, so such a state isn't ruled out.", "The levels on the other site are only for information, and are from r²SCAN's energies in the first supercell, counted from HSE06's valence-band top. On In2 it costs 0.14 eV more in mid-gap, and has (+2/+1) shallow, about 0.1 eV from the conduction-band bottom by a hydrogen-like model; (+1/0) shallow, about 0.026 eV from the conduction-band bottom by a hydrogen-like model.", "Only the nearest neighbours are listed, so longer bonds may be left out.", "An element's sites are numbered in the order in which the structure lists them.", "Every value leaves out spin–orbit coupling, which in r²SCAN hardly changes the host's gap.", "The host was relaxed with its symmetry kept. On a coarser k-mesh that both codes took, VASP's gap with the supercell's PAW files differs from our DFT code's in HSE06 by +0.003 eV (+0.1%), and in DD-RSH-CAM by −0.003 eV (−0.1%).", "DD-RSH-CAM's share of exact exchange comes from the electronic permittivity in r²SCAN, and wasn't made self-consistent. Fitted to the screening in the random-phase approximation on r²SCAN's bands, its inverse range is 1.40 Å⁻¹.", "The search can still miss a lower structure. In 91 settled defects of a random sample, twelve further random starting structures at each charge that they held lowered the least energy at some Fermi level by over 0.1 eV in 11, in r²SCAN's first supercell. The median of those falls was 0.4 eV (17% of the gap), and the largest 1.9 eV. Counting unstable charges too, 27 of 424 states fell by over 0.1 eV. This record's values include no such further random structures.", "To scale any error here, 0.1 eV is 3.8% of this crystal's gap in HSE06. The tests and other runs of ours that the methods' notes cite mostly used earlier builds of the programs."], "on r²SCAN": ["Aligned by the mean electrostatic potential, HSE06's valence-band top lies 0.75 eV below r²SCAN's, and its conduction-band bottom 0.19 eV above r²SCAN's, whose gap is 1.66 eV with the supercell's settings. Unless it is said below, a deep level stays put while those edges move, so its depth changes by that edge's shift.", "With r²SCAN, VASP also relaxed the states that are stable or nearly so in a larger supercell, of 160 atoms whose images lie 14.4 Å apart, and corrected them likewise. That changed their energies by −0.03 eV at +2. The results include those changes, while the structures are the first cell's. Any other charge takes the change of the nearest one that was repeated. Counting from the valence-band top, the first cell alone gave (+2/+1) shallow, about 0.1 eV from the conduction-band bottom by a hydrogen-like model; (+1/0) shallow, about 0.026 eV from the conduction-band bottom by a hydrogen-like model.", "The level (+2/+1) is shallow: no deeper state of its electron was found by a search that began in PBEsol, and a hydrogen-like model with a calculated band mass of 0.21 free-electron masses binds it by roughly 0.1 eV. The level (+1/0) is shallow: no deeper state of its electron was found by a search that began in PBEsol, and a hydrogen-like model with a calculated band mass of 0.21 free-electron masses binds it by roughly 0.026 eV.", "At a charge of +2, it has 6 O at 2.01 Å, where In had 6 O at 2.18 Å.", "O₂ is taken as no richer than at 1000 K and 1 bar, and all else is at 0 K. With the Fermi level less than 2.55 eV above the valence-band top its energy is below zero, so it would form until it had pushed the Fermi level back.", "HSE06 often makes so wide a gap too narrow, by a few tenths of an eV or, in the widest, by over 2 eV, so levels may lie further from one edge or both than is given, and one just inside the true gap may be missed. The edges' error also passes into the formation energies of charged states, and of those with a shallow or localised carrier.", "The chemical potentials rest on energies at 0 K in r²SCAN, by our DFT code, of the elements, the host and any competing phases, each relaxed within its symmetry and searched for lower magnetic states in small cells. Those phases were picked from lists of known and predicted crystals by earlier calculations and learned potentials' estimates, so one may have been missed. Unmeasured cells that seem to be only the host with a little of the guest weren't counted.", "The formation energy depends only on the difference between the two chemical potentials, and other pairs may give the same.", "The potentials depend on a compound that is made of molecules, and is counted as a solid at 0 K. If it's a gas in a real growth, the defect's cost could differ by an eV or more."], "on HSE06": ["Our DFT code then relaxed the perfect cell and two of the defect's structures in HSE06, on the same lattice. The perfect cell's atoms hardly moved. The valence-band top and the gap of 2.61 eV are HSE06's by our DFT code for the crystal's own cell, whose atoms were relaxed likewise, but on a k-mesh and with its symmetry kept. That hardly changed the gap.", "At each structure's end our DFT code searched for a lower electronic state, with the net spin free. The atoms were held in that search, so it can miss a state that is lower only once they have moved. For the states that count it found none more than 0.03 eV lower.", "With r²SCAN, VASP also relaxed the states that are stable or nearly so in a larger supercell, of 160 atoms whose images lie 14.4 Å apart, and corrected them likewise. That changed their energies by −0.03 eV at +2. HSE06 wasn't run in that cell, and its energies at those charges are given the same changes. Any other charge takes the change of the nearest one that was repeated.", "As the Fermi level rises through the gap, the defect's charge goes from +2 to +1, then 0. (+2/+1) is shallow: no deeper state of its electron was found, and a hydrogen-like model with a calculated band mass of 0.21 free-electron masses binds it by roughly 0.1 eV. (+1/0) is shallow: no deeper state of its electron was found, and a hydrogen-like model with a calculated band mass of 0.21 free-electron masses binds it by roughly 0.026 eV. No negative state was found to be stable in the gap.", "Counting from the valence-band top, the study from r²SCAN's energies, in the same gap, has (+2/+1) shallow, about 0.1 eV from the conduction-band bottom by a hydrogen-like model; (+1/0) shallow, about 0.026 eV from the conduction-band bottom by a hydrogen-like model.", "At a charge of +2, it has 6 O at 2.01 Å, where In had 6 O at 2.18 Å.", "In HSE06 some of the charge is in a band at a charge of +1, so that state is left out.", "The defect's own relaxation in HSE06 gained 0.01 eV at +2.", "These further numbers aren't settled. A state at a charge of +1 isn't counted, since some of the charge is in a band. If it is counted, then by HSE06's own states, at +2 and +1, (+2/+1) lies 0.17 eV inside the conduction band. The energy of so spread an electron depends on the cell. At its one k-point, the perfect crystal's lowest empty level lies 0.93 eV above the conduction-band bottom, and the electron gains up to 0.12 eV by exchange with itself.", "A shallow level's depth isn't the hybrid's own, since the model takes the mass and permittivity that the study in r²SCAN used. HSE06 often makes so wide a gap too narrow, by a few tenths of an eV or, in the widest, by over 2 eV, so levels may lie further from one edge or both than is given, and one just inside the true gap may be missed."], "on DD-RSH-CAM": ["Our DFT code then relaxed the perfect cell and two of the defect's structures in DD-RSH-CAM, on the same lattice. The perfect cell's atoms moved by up to 0.01 Å, which gained 0.03 eV, and the defect's structures were given the same moves beforehand. The valence-band top and the gap of 3.68 eV are DD-RSH-CAM's by our DFT code for the crystal's own cell, whose atoms were relaxed likewise, but on a k-mesh and with its symmetry kept. That hardly changed the gap. DD-RSH-CAM's share of exact exchange falls from 100% at short range to 23% at long range, which is the inverse of the crystal's electronic permittivity, and is half way between at 0.3 Å.", "At each structure's end our DFT code searched for a lower electronic state, with the net spin free. The atoms were held in that search, so it can miss a state that is lower only once they have moved. For the states that count it found none more than 0.03 eV lower.", "With r²SCAN, VASP also relaxed the states that are stable or nearly so in a larger supercell, of 160 atoms whose images lie 14.4 Å apart, and corrected them likewise. That changed their energies by −0.03 eV at +2. DD-RSH-CAM wasn't run in that cell, and its energies at those charges are given the same changes. Any other charge takes the change of the nearest one that was repeated.", "As the Fermi level rises through the gap, the defect's charge goes from +2 to +1, then 0. (+2/+1) is shallow: no deeper state of its electron was found, and a hydrogen-like model with a calculated band mass of 0.21 free-electron masses binds it by roughly 0.1 eV. (+1/0) is shallow: no deeper state of its electron was found, and a hydrogen-like model with a calculated band mass of 0.21 free-electron masses binds it by roughly 0.026 eV. No negative state was found to be stable in the gap.", "Counting from the valence-band top, the study from r²SCAN's energies, in HSE06's gap of 2.6 eV, has (+2/+1) shallow, about 0.1 eV from the conduction-band bottom by a hydrogen-like model; (+1/0) shallow, about 0.026 eV from the conduction-band bottom by a hydrogen-like model.", "At a charge of +2, it has 6 O at 2.00 Å, where In had 6 O at 2.18 Å.", "In DD-RSH-CAM some of the charge is in a band at a charge of +1, so that state is left out.", "The defect's own relaxation in DD-RSH-CAM gained 0.04 eV at +2.", "These further numbers aren't settled. A state at a charge of +1 isn't counted, since some of the charge is in a band. If it is counted, then by DD-RSH-CAM's own states, at +2 and +1, (+2/+1) lies 0.05 eV below the conduction-band bottom. The energy of so spread an electron depends on the cell. At its one k-point, the perfect crystal's lowest empty level lies 0.96 eV above the conduction-band bottom, and the electron gains up to 0.41 eV by exchange with itself.", "A shallow level's depth isn't the hybrid's own, since the model takes the mass and permittivity that the study in r²SCAN used. In our tests on oxides of Zn, Cd or main-group metals, DD-RSH-CAM's gap was usually wider than the measured one, in nine of them by 0.7 eV on average. So this gap may be too wide, and levels may lie nearer one edge or both than is given."]}, "run_times": ["HSE06 single point, with a search for lower states, in our DFT code (80 atoms): 14 s on one H100.", "HSE06 relaxation, with a search for lower states, in our DFT code (80 atoms): 13 s on one H200.", "HSE06 band edges of the host in our DFT code (40 atoms): 54 s on 16 vCPUs (AMD EPYC).", "HSE06 relaxation of the host's own cell in our DFT code (40 atoms): 105 s on 8 vCPUs (AMD EPYC).", "HSE06 band edges of the host in our DFT code (40 atoms): 225 s on 8 vCPUs (Intel Xeon).", "HSE06 relaxation, with a search for lower states, in our DFT code, 2 runs (80 atoms): 338 to 489 s each on 8 vCPUs (AMD EPYC).", "DD-RSH-CAM single point, with a search for lower states, in our DFT code (80 atoms): 454 s on 8 vCPUs (AMD EPYC).", "DD-RSH-CAM relaxation, with a search for lower states, in our DFT code, 3 runs (80 atoms): 398 to 1,073 s each on 8 vCPUs (AMD EPYC).", "DD-RSH-CAM band edges of the host in our DFT code (40 atoms): 102 s on 16 vCPUs (AMD EPYC).", "DD-RSH-CAM relaxation of the host's own cell in our DFT code (40 atoms): 226 s on 8 vCPUs (Intel Xeon).", "DD-RSH-CAM band edges of the host in our DFT code (40 atoms): 318 s on 8 vCPUs (AMD EPYC).", "HSE06 single point of a reference in our DFT code, 2 runs (1 to 2 atoms): 26 to 36 s each on 8 vCPUs (AMD EPYC).", "r²SCAN single point, with a search for lower states, in our DFT code, 2 runs (80 atoms): 42 to 54 s each on 8 vCPUs (AMD EPYC).", "r²SCAN single point of a reference in our DFT code, 2 runs (1 to 2 atoms): 4 to 5 s each on 8 vCPUs (AMD EPYC)."]}